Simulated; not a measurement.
{"formula": "Ta6V3Ni3C2", "space_group": "Imm2", "property": "plasma frequency and Fermi velocity", "method": {"name": "r²SCAN", "program": "The DFT code and BoltzTraP2 26.3.1", "known_error": "In our tests on 28 metals, its plasma frequencies missed the measured ones by 13% in the median and were mostly too high, most of all in the magnets Fe and FeSn, at 1.7 and 2.6 times the measured."}, "notes": ["BoltzTraP2 interpolated the bands from 621 irreducible k-points. The sums over the Fermi surface are at 300 K, without spin–orbit coupling. The plasma frequency is Drude's, unscreened. All electrons are taken to have one mean free path λ, which isn't calculated. Correlations that make electrons heavier are left out."], "structure": {"cell": {"a": 8.099, "b": 8.121, "c": 11.488}, "sites": [["Ta", "2a", 0, 0, 0], ["Ta", "2a", 0, 0, 0.3791], ["Ta", "2b", 0, 0.5, 0.1313], ["Ta", "2b", 0, 0.5, 0.7494], ["Ta", "8e", 0.1896, 0.1899, 0.1855], ["Ta", "8e", 0.1907, 0.3101, 0.9348], ["V", "4c", 0.2411, 0, 0.8114], ["V", "4d", 0, 0.2512, 0.5666], ["V", "4d", 0, 0.3388, 0.3554], ["Ni", "4c", 0.1596, 0, 0.6059], ["Ni", "4c", 0.3447, 0, 0.0153], ["Ni", "4d", 0, 0.1548, 0.7622], ["C", "4c", 0.2493, 0, 0.3097], ["C", "4d", 0, 0.2493, 0.0605]], "relaxed_in": "r²SCAN", "starting_structure": "a calculated one from the Materials Project"}, "values": {"plasma_frequency_eV": 1.31, "rms_fermi_velocity_1e5_m_per_s": 1.08, "resistivity_times_mean_free_path_1e-16_ohm_m2": 33.9, "lowest_plasma_frequency_eV": 1.14, "highest_plasma_frequency_eV": 1.42, "resistivity_times_mean_free_path_along_best_axis_1e-16_ohm_m2": 28.6, "resistivity_times_mean_free_path_along_worst_axis_1e-16_ohm_m2": 44.6}, "ground_state": {"method": "r²SCAN", "program": "dft", "energy_above_hull_meV_per_atom": 0, "magnetic_order": "none"}, "notes_on_the_results": {"notes": ["The plasma frequency is 1.42 eV along a, 1.36 along b and 1.14 along c, with a root mean square of 1.31. On their own k-mesh, these sums have 0.76 states per eV and atom at the Fermi level.", "The resistivity times λ is 28.6 × 10⁻¹⁶ Ω m² along a, 32.2 along b and 44.6 along c, with a harmonic mean of 33.9."]}, "run_times": {"this_property": ["r²SCAN single point with band energies, 8 runs (28 atoms, 5×5×5 k-mesh): from 27 s (bands at 95 k-points) to 4.5 min (bands at 320 k-points) on 16 vCPUs, summing to 16 min.", "BoltzTraP2, band interpolation and Boltzmann transport, 4 runs (28 atoms, 16 bands): from 5 s (38 irreducible k-points) to 6 s (244 irreducible k-points) on 4 vCPUs (AMD EPYC), summing to 21 s.", "Together these used 4.3 vCPU-hours."]}}